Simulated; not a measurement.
{"material": "amorphous Nb₀.₆Si₀.₄O₂.₃ on GaN", "family": "amorphous insulators on GaN and silicon carbide", "design": {"channel": "GaN", "host": "Nb", "guest": "Si", "share": 0.4, "nitrogen": 0}, "what": "one periodic stack of amorphous Nb₀.₆Si₀.₄O₂.₃ and GaN(0001), with two interfaces", "formula": "Ga120Nb20H18N120O85Si13", "method": "Quenched from the melt with the learned potential PET-MAD, and partly relaxed in r²SCAN with the channel's inner planes held. The barriers use this stack's line-up, HSE06 edges for the channel, and dielectric-dependent PBE0 edges for the vibrating glass. The channel is two mirrored halves, whose backs are capped with hydrogen and face each other across a gap.", "check_against_measurements": {"summary": "Barriers for holes were compared with 18 photoemission values from three groups, mostly of simple oxides on GaN. A change of insulator within one group's values was 0.63 eV off, against 1.03 eV for predicting no change, but among the metal oxides alone it was hardly better than predicting no change. Barriers for electrons failed the same check (1.6 eV off, no better than no change), and oxynitrides, the interface's own dipole and the other properties are unchecked.", "properties": {"barrier for holes": {"bar": "missed, with an error in a change of 0.63 eV, where 0.5 was allowed and predicting no change gives 1.03", "least_change_taken_as_resolved": "0.65 eV"}}, "failed": {"barrier for electrons": "an error in a change of 1.63 eV, against a bar of 0.50 and 1.60 for predicting no change"}}, "known_limit": "Against 12 measured cases on GaN and SiC, ten of this method's conduction edges were within about 0.8 eV, as often high as low. MgO's was about 3 eV too low, and that of an oxide of Al and Ti 1.5 eV too high. So a change in the barrier for electrons between insulators was no better than predicting none.", "caveats": ["By our own rule, a cell is partly crystallised if its cations' strongest Bragg peak is over half a perfect crystal's. Glassy ones have 0.15 to 0.4 of it, and some lie between.", "The hybrid's gaps of these glasses can miss those of real films by about 2 eV either way. Silica's is 9.9 eV against a measured 8.9 (Afanas'ev and Stesmans, 2000), and MgO's barriers on GaN are 2.3 eV for holes and 0.1 for electrons, against a measured 1.2 and 2.8 (Supardan and colleagues, 2019)."], "quench_ps": 13.8, "partly_crystallised": false, "strongest_bragg_peak_of_the_cations": 0.237, "barriers_ev": {"electrons": 1.171, "holes": 1.813}, "r2scan_gap_at_one_k_point_ev": 2.08, "largest_force_left_ev_angstrom": 0.124, "structure_from_learned_potential": {"lattice_angstrom": [[9.567, 5.524, 0.0], [-9.567, 5.524, 0.0], [0.0, 0.0, 47.015]], "sites_fractional": [["Ga", 0.0016, 0.5035, 0.5975], ["Ga", 0.1687, 0.8368, 0.5928], ["Ga", 0.9945, 0.9978, 0.5991], ["Ga", 0.1674, 0.3386, 0.5979], ["Ga", 0.3346, 0.6733, 0.5983], ["Ga", 0.3324, 0.1685, 0.5975], ["Ga", 0.499, 0.5033, 0.5961], ["Ga", 0.665, 0.8375, 0.5961], ["Ga", 0.5001, 0.0041, 0.5942], ["Ga", 0.6639, 0.3357, 0.5968], ["Ga", 0.837, 0.6708, 0.5968], ["Ga", 0.8348, 0.1705, 0.5965], ["N", 0.1673, 0.6676, 0.5822], ["N", 0.3317, 0.0055, 0.5815], ["N", 0.162, 0.1667, 0.5853], ["N", 0.3339, 0.5064, 0.5837], ["N", 0.5002, 0.8358, 0.5821], ["N", 0.4974, 0.3355, 0.5824], ["N", 0.6693, 0.6707, 0.5842], ["N", 0.834, 0.0026, 0.5831], ["N", 0.6687, 0.1717, 0.5832], ["N", 0.8328, 0.5018, 0.5837], ["N", 0.001, 0.838, 0.5826], ["N", 0.0005, 0.3376, 0.5837], ["Ga", 0.1671, 0.6658, 0.5413], ["Ga", 0.3332, 0.0014, 0.5407], ["Ga", 0.1657, 0.1663, 0.5428], ["Ga", 0.3332, 0.5012, 0.5421], ["Ga", 0.4996, 0.8328, 0.5413], ["Ga", 0.4994, 0.3332, 0.5415], ["Ga", 0.6672, 0.6671, 0.5419], ["Ga", 0.8339, 0.0004, 0.5418], ["Ga", 0.6674, 0.1678, 0.5416], ["Ga", 0.8335, 0.5001, 0.542], ["Ga", 0.9997, 0.8345, 0.5413], ["Ga", 0.0003, 0.3342, 0.542], ["N", 0.0, 0.5, 0.5279], ["N", 0.1667, 0.8333, 0.5279], ["N", 0.0, 0.0, 0.5279], ["N", 0.1667, 0.3333, 0.5279], ["N", 0.3333, 0.6667, 0.5279], ["N", 0.3333, 0.1667, 0.5279], ["N", 0.5, 0.5, 0.5279], ["N", 0.6667, 0.8333, 0.5279], ["N", 0.5, 0.0, 0.5279], ["N", 0.6667, 0.3333, 0.5279], ["N", 0.8333, 0.6667, 0.5279], ["N", 0.8333, 0.1667, 0.5279], ["Ga", 0.0, 0.5, 0.4863], ["Ga", 0.1667, 0.8333, 0.4863], ["Ga", 0.0, 0.0, 0.4863], ["Ga", 0.1667, 0.3333, 0.4863], ["Ga", 0.3333, 0.6667, 0.4863], ["Ga", 0.3333, 0.1667, 0.4863], ["Ga", 0.5, 0.5, 0.4863], ["Ga", 0.6667, 0.8333, 0.4863], ["Ga", 0.5, 0.0, 0.4863], ["Ga", 0.6667, 0.3333, 0.4863], ["Ga", 0.8333, 0.6667, 0.4863], ["Ga", 0.8333, 0.1667, 0.4863], ["N", 0.1667, 0.6667, 0.4727], ["N", 0.3333, 1.0, 0.4727], ["N", 0.1667, 0.1667, 0.4727], ["N", 0.3333, 0.5, 0.4727], ["N", 0.5, 0.8333, 0.4727], ["N", 0.5, 0.3333, 0.4727], ["N", 0.6667, 0.6667, 0.4727], ["N", 0.8333, 1.0, 0.4727], ["N", 0.6667, 0.1667, 0.4727], ["N", 0.8333, 0.5, 0.4727], ["N", 0.0, 0.8333, 0.4727], ["N", 1.0, 0.3333, 0.4727], ["Ga", 0.1667, 0.6667, 0.4311], ["Ga", 0.3333, 1.0, 0.4311], ["Ga", 0.1667, 0.1667, 0.4311], ["Ga", 0.3333, 0.5, 0.4311], ["Ga", 0.5, 0.8333, 0.4311], ["Ga", 0.5, 0.3333, 0.4311], ["Ga", 0.6667, 0.6667, 0.4311], ["Ga", 0.8333, 1.0, 0.4311], ["Ga", 0.6667, 0.1667, 0.4311], ["Ga", 0.8333, 0.5, 0.4311], ["Ga", 0.0, 0.8333, 0.4311], ["Ga", 1.0, 0.3333, 0.4311], ["N", 0.0, 0.5, 0.4174], ["N", 0.1667, 0.8333, 0.4174], ["N", 0.0, 0.0, 0.4174], ["N", 0.1667, 0.3333, 0.4174], ["N", 0.3333, 0.6667, 0.4174], ["N", 0.3333, 0.1667, 0.4174], ["N", 0.5, 0.5, 0.4174], ["N", 0.6667, 0.8333, 0.4174], ["N", 0.5, 0.0, 0.4174], ["N", 0.6667, 0.3333, 0.4174], ["N", 0.8333, 0.6667, 0.4174], ["N", 0.8333, 0.1667, 0.4174], ["Ga", 0.0, 0.5, 0.3758], ["Ga", 0.1667, 0.8333, 0.3758], ["Ga", 0.0, 0.0, 0.3758], ["Ga", 0.1667, 0.3333, 0.3758], ["Ga", 0.3333, 0.6667, 0.3758], ["Ga", 0.3333, 0.1667, 0.3758], ["Ga", 0.5, 0.5, 0.3758], ["Ga", 0.6667, 0.8333, 0.3758], ["Ga", 0.5, 0.0, 0.3758], ["Ga", 0.6667, 0.3333, 0.3758], ["Ga", 0.8333, 0.6667, 0.3758], ["Ga", 0.8333, 0.1667, 0.3758], ["N", 0.1667, 0.6667, 0.3622], ["N", 0.3333, 1.0, 0.3622], ["N", 0.1667, 0.1667, 0.3622], ["N", 0.3333, 0.5, 0.3622], ["N", 0.5, 0.8333, 0.3622], ["N", 0.5, 0.3333, 0.3622], ["N", 0.6667, 0.6667, 0.3622], ["N", 0.8333, 1.0, 0.3622], ["N", 0.6667, 0.1667, 0.3622], ["N", 0.8333, 0.5, 0.3622], ["N", 0.0, 0.8333, 0.3622], ["N", 1.0, 0.3333, 0.3622], ["H", 0.3333, 1.0, 0.3405], ["H", 0.1667, 0.1667, 0.3405], ["H", 0.3333, 0.5, 0.3405], ["H", 0.5, 0.8333, 0.3405], ["H", 0.6667, 0.6667, 0.3405], ["H", 0.6667, 0.1667, 0.3405], ["H", 0.8333, 0.5, 0.3405], ["H", 0.0, 0.8333, 0.3405], ["H", 1.0, 0.3333, 0.3405], ["Ga", 0.0016, 0.5103, 0.9968], ["Ga", 0.1659, 0.8346, 0.9994], ["Ga", 0.9979, 0.9978, 0.0002], ["Ga", 0.1633, 0.3292, 0.0], ["Ga", 0.3364, 0.6651, 0.0029], ["Ga", 0.3327, 0.1652, 0.9993], ["Ga", 0.4926, 0.4965, 0.999], ["Ga", 0.6619, 0.8297, 0.9991], ["Ga", 0.5011, 0.0001, 0.0026], ["Ga", 0.6685, 0.3336, 0.0011], ["Ga", 0.8252, 0.6627, 0.0023], ["Ga", 0.8337, 0.1668, 0.0026], ["N", 0.1696, 0.6696, 0.0131], ["N", 0.333, 0.0004, 0.0133], ["N", 0.1636, 0.1634, 0.0138], ["N", 0.3257, 0.4915, 0.0149], ["N", 0.502, 0.8359, 0.0151], ["N", 0.5008, 0.3318, 0.0133], ["N", 0.6565, 0.6627, 0.0143], ["N", 0.8312, 0.9978, 0.0137], ["N", 0.6683, 0.1675, 0.0151], ["N", 0.8342, 0.5001, 0.0137], ["N", 0.996, 0.8312, 0.0135], ["N", 0.0008, 0.3398, 0.0119], ["Ga", 0.1667, 0.6669, 0.0548], ["Ga", 0.3329, 0.0002, 0.0551], ["Ga", 0.1665, 0.1664, 0.0551], ["Ga", 0.3328, 0.4983, 0.0556], ["Ga", 0.5012, 0.8338, 0.0559], ["Ga", 0.5001, 0.3334, 0.0547], ["Ga", 0.6643, 0.666, 0.0553], ["Ga", 0.8328, 0.9988, 0.0552], ["Ga", 0.6669, 0.167, 0.056], ["Ga", 0.834, 0.4997, 0.0552], ["Ga", 0.9998, 0.8334, 0.0551], ["Ga", 0.0014, 0.3358, 0.0545], ["N", 0.0, 0.5, 0.0689], ["N", 0.1667, 0.8333, 0.0689], ["N", 0.0, 0.0, 0.0689], ["N", 0.1667, 0.3333, 0.0689], ["N", 0.3333, 0.6667, 0.0689], ["N", 0.3333, 0.1667, 0.0689], ["N", 0.5, 0.5, 0.0689], ["N", 0.6667, 0.8333, 0.0689], ["N", 0.5, 0.0, 0.0689], ["N", 0.6667, 0.3333, 0.0689], ["N", 0.8333, 0.6667, 0.0689], ["N", 0.8333, 0.1667, 0.0689], ["Ga", 0.0, 0.5, 0.1105], ["Ga", 0.1667, 0.8333, 0.1105], ["Ga", 0.0, 0.0, 0.1105], ["Ga", 0.1667, 0.3333, 0.1105], ["Ga", 0.3333, 0.6667, 0.1105], ["Ga", 0.3333, 0.1667, 0.1105], ["Ga", 0.5, 0.5, 0.1105], ["Ga", 0.6667, 0.8333, 0.1105], ["Ga", 0.5, 0.0, 0.1105], ["Ga", 0.6667, 0.3333, 0.1105], ["Ga", 0.8333, 0.6667, 0.1105], ["Ga", 0.8333, 0.1667, 0.1105], ["N", 0.1667, 0.6667, 0.1241], ["N", 0.3333, 1.0, 0.1241], ["N", 0.1667, 0.1667, 0.1241], ["N", 0.3333, 0.5, 0.1241], ["N", 0.5, 0.8333, 0.1241], ["N", 0.5, 0.3333, 0.1241], ["N", 0.6667, 0.6667, 0.1241], ["N", 0.8333, 1.0, 0.1241], ["N", 0.6667, 0.1667, 0.1241], ["N", 0.8333, 0.5, 0.1241], ["N", 0.0, 0.8333, 0.1241], ["N", 1.0, 0.3333, 0.1241], ["Ga", 0.1667, 0.6667, 0.1657], ["Ga", 0.3333, 1.0, 0.1657], ["Ga", 0.1667, 0.1667, 0.1657], ["Ga", 0.3333, 0.5, 0.1657], ["Ga", 0.5, 0.8333, 0.1657], ["Ga", 0.5, 0.3333, 0.1657], ["Ga", 0.6667, 0.6667, 0.1657], ["Ga", 0.8333, 1.0, 0.1657], ["Ga", 0.6667, 0.1667, 0.1657], ["Ga", 0.8333, 0.5, 0.1657], ["Ga", 0.0, 0.8333, 0.1657], ["Ga", 1.0, 0.3333, 0.1657], ["N", 0.0, 0.5, 0.1793], ["N", 0.1667, 0.8333, 0.1793], ["N", 0.0, 0.0, 0.1793], ["N", 0.1667, 0.3333, 0.1793], ["N", 0.3333, 0.6667, 0.1793], ["N", 0.3333, 0.1667, 0.1793], ["N", 0.5, 0.5, 0.1793], ["N", 0.6667, 0.8333, 0.1793], ["N", 0.5, 0.0, 0.1793], ["N", 0.6667, 0.3333, 0.1793], ["N", 0.8333, 0.6667, 0.1793], ["N", 0.8333, 0.1667, 0.1793], ["Ga", 0.0, 0.5, 0.221], ["Ga", 0.1667, 0.8333, 0.221], ["Ga", 0.0, 0.0, 0.221], ["Ga", 0.1667, 0.3333, 0.221], ["Ga", 0.3333, 0.6667, 0.221], ["Ga", 0.3333, 0.1667, 0.221], ["Ga", 0.5, 0.5, 0.221], ["Ga", 0.6667, 0.8333, 0.221], ["Ga", 0.5, 0.0, 0.221], ["Ga", 0.6667, 0.3333, 0.221], ["Ga", 0.8333, 0.6667, 0.221], ["Ga", 0.8333, 0.1667, 0.221], ["N", 0.1667, 0.6667, 0.2346], ["N", 0.3333, 1.0, 0.2346], ["N", 0.1667, 0.1667, 0.2346], ["N", 0.3333, 0.5, 0.2346], ["N", 0.5, 0.8333, 0.2346], ["N", 0.5, 0.3333, 0.2346], ["N", 0.6667, 0.6667, 0.2346], ["N", 0.8333, 1.0, 0.2346], ["N", 0.6667, 0.1667, 0.2346], ["N", 0.8333, 0.5, 0.2346], ["N", 0.0, 0.8333, 0.2346], ["N", 1.0, 0.3333, 0.2346], ["H", 0.3333, 1.0, 0.2563], ["H", 0.1667, 0.1667, 0.2563], ["H", 0.3333, 0.5, 0.2563], ["H", 0.5, 0.8333, 0.2563], ["H", 0.6667, 0.6667, 0.2563], ["H", 0.6667, 0.1667, 0.2563], ["H", 0.8333, 0.5, 0.2563], ["H", 0.0, 0.8333, 0.2563], ["H", 1.0, 0.3333, 0.2563], ["O", 0.3443, 0.1872, 0.6367], ["O", 0.6628, 0.8553, 0.6354], ["O", 0.1725, 0.0521, 0.8836], ["Nb", 0.6447, 0.8584, 0.7657], ["O", 0.6127, 0.9105, 0.7312], ["Si", 0.2266, 0.9438, 0.873], ["O", 0.5823, 0.9202, 0.9129], ["O", 0.2629, 0.6923, 0.8563], ["Nb", 0.662, 0.1575, 0.9408], ["O", 0.2993, 0.1985, 0.7354], ["O", 0.9331, 0.7433, 0.9212], ["O", 0.3064, 0.7669, 0.936], ["Nb", 0.4517, 0.743, 0.9335], ["O", 0.1914, 0.8399, 0.8988], ["Nb", 0.9239, 0.8423, 0.6713], ["O", 0.2741, 0.4286, 0.8682], ["Nb", 0.5296, 0.2473, 0.8773], ["O", 0.3965, 0.3023, 0.8637], ["Si", 0.7344, 0.9928, 0.8986], ["O", 0.9867, 0.7894, 0.7386], ["Si", 0.6547, 0.5514, 0.7068], ["O", 0.0406, 0.9685, 0.8006], ["O", 0.8495, 0.2318, 0.7537], ["O", 0.0121, 0.5388, 0.6362], ["O", 0.0251, 0.7337, 0.6792], ["O", 0.1565, 0.2902, 0.9581], ["O", 0.8532, 0.7961, 0.8388], ["Nb", 0.1446, 0.7735, 0.7472], ["O", 0.3426, 0.7203, 0.6362], ["O", 0.8492, 0.1742, 0.9619], ["O", 0.4163, 0.6611, 0.9691], ["O", 0.0456, 0.2267, 0.6839], ["O", 0.9516, 0.9583, 0.6384], ["O", 0.5712, 0.1207, 0.7278], ["Si", 0.2415, 0.5806, 0.714], ["Nb", 0.6911, 0.7975, 0.8426], ["Nb", 0.0916, 0.7183, 0.9317], ["O", 0.1417, 0.8718, 0.8437], ["O", 0.682, 0.8337, 0.9598], ["O", 0.5824, 0.4013, 0.691], ["Nb", 0.7595, 0.0041, 0.6592], ["O", 0.3259, 0.3218, 0.9137], ["O", 0.8385, 0.1592, 0.6356], ["O", 0.8024, 0.1533, 0.911], ["O", 0.8594, 0.6769, 0.7861], ["O", 0.5287, 0.5717, 0.7191], ["Nb", 0.475, 0.9357, 0.7091], ["Si", 0.1224, 0.1395, 0.8035], ["O", 0.0867, 0.5631, 0.9058], ["Nb", 0.1527, 0.1651, 0.7076], ["O", 0.2705, 0.48, 0.735], ["Si", 0.4299, 0.5408, 0.7467], ["O", 0.6286, 0.8176, 0.8094], ["O", 0.8451, 0.9551, 0.9145], ["Nb", 0.467, 0.4968, 0.8885], ["Nb", 0.9684, 0.1386, 0.9375], ["O", 0.3933, 0.0571, 0.8671], ["O", 0.5561, 0.6217, 0.8574], ["Nb", 0.778, 0.756, 0.936], ["O", 0.2783, 0.1897, 0.7924], ["O", 0.8371, 0.9397, 0.6876], ["Nb", 0.1737, 0.5383, 0.8746], ["Si", 0.3845, 0.261, 0.7654], ["O", 0.6908, 0.3035, 0.856], ["O", 0.7417, 0.7705, 0.7515], ["O", 0.0956, 0.9941, 0.6915], ["Si", 0.1763, 0.3631, 0.6688], ["O", 0.8948, 0.6992, 0.6352], ["O", 0.6933, 0.3065, 0.9624], ["O", 0.6195, 0.0089, 0.6804], ["O", 0.8278, 0.0069, 0.7761], ["O", 0.5929, 0.4297, 0.8954], ["O", 0.4993, 0.4952, 0.6356], ["O", 0.5559, 0.179, 0.9124], ["O", 0.7271, 0.9575, 0.8654], ["O", 0.7703, 0.6426, 0.965], ["Nb", 0.0051, 0.7909, 0.8142], ["O", 0.3796, 0.7319, 0.7114], ["O", 0.7476, 0.5507, 0.7344], ["O", 0.4732, 0.6781, 0.7658], ["O", 0.3668, 0.5954, 0.906], ["O", 0.3436, 0.8995, 0.6788], ["O", 0.981, 0.0067, 0.96], ["O", 0.1884, 0.5023, 0.684], ["O", 0.3138, 0.1705, 0.9608], ["O", 0.1494, 0.8486, 0.9613], ["O", 0.0217, 0.1359, 0.7362], ["O", 0.0159, 0.5691, 0.9597], ["O", 0.6171, 0.6629, 0.9141], ["O", 0.2954, 0.3244, 0.6818], ["Nb", 0.1895, 0.2226, 0.8741], ["Si", 0.9368, 0.1553, 0.7625], ["O", 0.312, 0.9142, 0.7365], ["O", 0.4441, 0.4445, 0.9618], ["O", 0.1272, 0.61, 0.7311], ["O", 0.7893, 0.3294, 0.799], ["O", 0.056, 0.2237, 0.7876], ["Si", 0.3171, 0.3074, 0.9481], ["Nb", 0.6559, 0.1852, 0.7634], ["Nb", 0.4917, 0.3457, 0.6542], ["O", 0.0107, 0.4068, 0.8499], ["O", 0.7576, 0.6789, 0.6859], ["O", 0.4628, 0.9983, 0.6316], ["O", 0.1758, 0.8211, 0.6338], ["O", 0.1759, 0.3734, 0.6355], ["O", 0.1181, 0.1726, 0.8374], ["Nb", 0.8569, 0.4091, 0.833], ["O", 0.9215, 0.5961, 0.833], ["O", 0.5203, 0.2446, 0.7715], ["O", 0.5406, 0.0138, 0.9636], ["O", 0.4358, 0.4261, 0.7668], ["Si", 0.0253, 0.6801, 0.6474], ["Si", 0.8305, 0.693, 0.7532], ["Si", 0.341, 0.8594, 0.6458], ["O", 0.5935, 0.0204, 0.7801], ["O", 0.1341, 0.7724, 0.7869], ["O", 0.0598, 0.2156, 0.9019], ["O", 0.6365, 0.3407, 0.6354]]}, "structure_after_r2scan": {"lattice_angstrom": [[9.567, 5.524, 0.0], [-9.567, 5.524, 0.0], [0.0, 0.0, 47.015]], "sites_fractional": [["Ga", 0.0029, 0.5024, 0.5971], ["Ga", 0.1705, 0.8361, 0.593], ["Ga", 0.9958, 0.9968, 0.5989], ["Ga", 0.1684, 0.3368, 0.598], ["Ga", 0.3357, 0.6722, 0.598], ["Ga", 0.3338, 0.1678, 0.5973], ["Ga", 0.5003, 0.5022, 0.5962], ["Ga", 0.6663, 0.8362, 0.5957], ["Ga", 0.5012, 0.003, 0.5943], ["Ga", 0.6652, 0.335, 0.5966], ["Ga", 0.8392, 0.67, 0.5966], ["Ga", 0.836, 0.169, 0.5966], ["N", 0.1684, 0.6672, 0.5821], ["N", 0.3333, 0.0045, 0.5816], ["N", 0.1634, 0.1657, 0.5851], ["N", 0.3347, 0.505, 0.5839], ["N", 0.5015, 0.8349, 0.582], ["N", 0.4986, 0.335, 0.5823], ["N", 0.671, 0.6694, 0.5842], ["N", 0.8351, 0.0016, 0.5829], ["N", 0.6699, 0.1707, 0.5832], ["N", 0.8342, 0.5012, 0.5835], ["N", 0.003, 0.8375, 0.5826], ["N", 0.0019, 0.3364, 0.5837], ["Ga", 0.1672, 0.6659, 0.5412], ["Ga", 0.3334, 0.0014, 0.5407], ["Ga", 0.1659, 0.1662, 0.5427], ["Ga", 0.3333, 0.501, 0.5421], ["Ga", 0.4997, 0.8328, 0.5412], ["Ga", 0.4996, 0.3332, 0.5415], ["Ga", 0.6673, 0.6669, 0.5419], ["Ga", 0.8341, 0.0004, 0.5417], ["Ga", 0.6676, 0.1676, 0.5416], ["Ga", 0.8335, 0.5, 0.5419], ["Ga", 0.0002, 0.8346, 0.5413], ["Ga", 0.0005, 0.334, 0.542], ["N", 0.0, 0.5, 0.5279], ["N", 0.1667, 0.8333, 0.5279], ["N", 0.0, 0.0, 0.5279], ["N", 0.1667, 0.3333, 0.5279], ["N", 0.3333, 0.6667, 0.5279], ["N", 0.3333, 0.1667, 0.5279], ["N", 0.5, 0.5, 0.5279], ["N", 0.6667, 0.8333, 0.5279], ["N", 0.5, 0.0, 0.5279], ["N", 0.6667, 0.3333, 0.5279], ["N", 0.8333, 0.6667, 0.5279], ["N", 0.8333, 0.1667, 0.5279], ["Ga", 0.0, 0.5, 0.4863], ["Ga", 0.1667, 0.8333, 0.4863], ["Ga", 0.0, 0.0, 0.4863], ["Ga", 0.1667, 0.3333, 0.4863], ["Ga", 0.3333, 0.6667, 0.4863], ["Ga", 0.3333, 0.1667, 0.4863], ["Ga", 0.5, 0.5, 0.4863], ["Ga", 0.6667, 0.8333, 0.4863], ["Ga", 0.5, 0.0, 0.4863], ["Ga", 0.6667, 0.3333, 0.4863], ["Ga", 0.8333, 0.6667, 0.4863], ["Ga", 0.8333, 0.1667, 0.4863], ["N", 0.1667, 0.6667, 0.4727], ["N", 0.3333, 1.0, 0.4727], ["N", 0.1667, 0.1667, 0.4727], ["N", 0.3333, 0.5, 0.4727], ["N", 0.5, 0.8333, 0.4727], ["N", 0.5, 0.3333, 0.4727], ["N", 0.6667, 0.6667, 0.4727], ["N", 0.8333, 1.0, 0.4727], ["N", 0.6667, 0.1667, 0.4727], ["N", 0.8333, 0.5, 0.4727], ["N", 0.0, 0.8333, 0.4727], ["N", 1.0, 0.3333, 0.4727], ["Ga", 0.1667, 0.6667, 0.4311], ["Ga", 0.3333, 1.0, 0.4311], ["Ga", 0.1667, 0.1667, 0.4311], ["Ga", 0.3333, 0.5, 0.4311], ["Ga", 0.5, 0.8333, 0.4311], ["Ga", 0.5, 0.3333, 0.4311], ["Ga", 0.6667, 0.6667, 0.4311], ["Ga", 0.8333, 1.0, 0.4311], ["Ga", 0.6667, 0.1667, 0.4311], ["Ga", 0.8333, 0.5, 0.4311], ["Ga", 0.0, 0.8333, 0.4311], ["Ga", 1.0, 0.3333, 0.4311], ["N", 0.0, 0.5, 0.4174], ["N", 0.1667, 0.8333, 0.4174], ["N", 0.0, 0.0, 0.4174], ["N", 0.1667, 0.3333, 0.4174], ["N", 0.3333, 0.6667, 0.4174], ["N", 0.3333, 0.1667, 0.4174], ["N", 0.5, 0.5, 0.4174], ["N", 0.6667, 0.8333, 0.4174], ["N", 0.5, 0.0, 0.4174], ["N", 0.6667, 0.3333, 0.4174], ["N", 0.8333, 0.6667, 0.4174], ["N", 0.8333, 0.1667, 0.4174], ["Ga", 0.0, 0.5, 0.3758], ["Ga", 0.1667, 0.8333, 0.3758], ["Ga", 0.0, 0.0, 0.3758], ["Ga", 0.1667, 0.3333, 0.3758], ["Ga", 0.3333, 0.6667, 0.3758], ["Ga", 0.3333, 0.1667, 0.3758], ["Ga", 0.5, 0.5, 0.3758], ["Ga", 0.6667, 0.8333, 0.3758], ["Ga", 0.5, 0.0, 0.3758], ["Ga", 0.6667, 0.3333, 0.3758], ["Ga", 0.8333, 0.6667, 0.3758], ["Ga", 0.8333, 0.1667, 0.3758], ["N", 0.1667, 0.6667, 0.3622], ["N", 0.3333, 1.0, 0.3622], ["N", 0.1667, 0.1667, 0.3622], ["N", 0.3333, 0.5, 0.3622], ["N", 0.5, 0.8333, 0.3622], ["N", 0.5, 0.3333, 0.3622], ["N", 0.6667, 0.6667, 0.3622], ["N", 0.8333, 1.0, 0.3622], ["N", 0.6667, 0.1667, 0.3622], ["N", 0.8333, 0.5, 0.3622], ["N", 0.0, 0.8333, 0.3622], ["N", 1.0, 0.3333, 0.3622], ["H", 0.3333, 1.0, 0.3405], ["H", 0.1667, 0.1667, 0.3405], ["H", 0.3333, 0.5, 0.3405], ["H", 0.5, 0.8333, 0.3405], ["H", 0.6667, 0.6667, 0.3405], ["H", 0.6667, 0.1667, 0.3405], ["H", 0.8333, 0.5, 0.3405], ["H", 0.0, 0.8333, 0.3405], ["H", 1.0, 0.3333, 0.3405], ["Ga", 0.0023, 0.5083, 0.9967], ["Ga", 0.1663, 0.8325, 0.999], ["Ga", 0.9981, 0.9962, 0.0004], ["Ga", 0.1635, 0.3273, 0.9999], ["Ga", 0.337, 0.6634, 0.003], ["Ga", 0.3329, 0.1634, 0.9993], ["Ga", 0.4925, 0.4946, 0.9985], ["Ga", 0.6623, 0.8274, 0.9989], ["Ga", 0.5013, 0.9978, 0.0023], ["Ga", 0.669, 0.3317, 0.0007], ["Ga", 0.8245, 0.6599, 0.0021], ["Ga", 0.8342, 0.165, 0.0026], ["N", 0.1701, 0.668, 0.0131], ["N", 0.3333, 0.9985, 0.0132], ["N", 0.1642, 0.1622, 0.0138], ["N", 0.3264, 0.4897, 0.0148], ["N", 0.5029, 0.8343, 0.0151], ["N", 0.5015, 0.3305, 0.013], ["N", 0.6565, 0.6605, 0.0142], ["N", 0.8315, 0.9961, 0.0137], ["N", 0.6684, 0.1656, 0.0149], ["N", 0.8347, 0.4979, 0.0136], ["N", 0.9962, 0.829, 0.0131], ["N", 0.0014, 0.3379, 0.0119], ["Ga", 0.1667, 0.6668, 0.0548], ["Ga", 0.333, 1.0, 0.055], ["Ga", 0.1665, 0.1664, 0.0552], ["Ga", 0.3328, 0.498, 0.0556], ["Ga", 0.5014, 0.8338, 0.0559], ["Ga", 0.5003, 0.3334, 0.0546], ["Ga", 0.6642, 0.6657, 0.0552], ["Ga", 0.8327, 0.9986, 0.0552], ["Ga", 0.6668, 0.1668, 0.0559], ["Ga", 0.8339, 0.4994, 0.0551], ["Ga", 0.9997, 0.833, 0.055], ["Ga", 0.0014, 0.3356, 0.0545], ["N", 0.0, 0.5, 0.0689], ["N", 0.1667, 0.8333, 0.0689], ["N", 0.0, 0.0, 0.0689], ["N", 0.1667, 0.3333, 0.0689], ["N", 0.3333, 0.6667, 0.0689], ["N", 0.3333, 0.1667, 0.0689], ["N", 0.5, 0.5, 0.0689], ["N", 0.6667, 0.8333, 0.0689], ["N", 0.5, 0.0, 0.0689], ["N", 0.6667, 0.3333, 0.0689], ["N", 0.8333, 0.6667, 0.0689], ["N", 0.8333, 0.1667, 0.0689], ["Ga", 0.0, 0.5, 0.1105], ["Ga", 0.1667, 0.8333, 0.1105], ["Ga", 0.0, 0.0, 0.1105], ["Ga", 0.1667, 0.3333, 0.1105], ["Ga", 0.3333, 0.6667, 0.1105], ["Ga", 0.3333, 0.1667, 0.1105], ["Ga", 0.5, 0.5, 0.1105], ["Ga", 0.6667, 0.8333, 0.1105], ["Ga", 0.5, 0.0, 0.1105], ["Ga", 0.6667, 0.3333, 0.1105], ["Ga", 0.8333, 0.6667, 0.1105], ["Ga", 0.8333, 0.1667, 0.1105], ["N", 0.1667, 0.6667, 0.1241], ["N", 0.3333, 1.0, 0.1241], ["N", 0.1667, 0.1667, 0.1241], ["N", 0.3333, 0.5, 0.1241], ["N", 0.5, 0.8333, 0.1241], ["N", 0.5, 0.3333, 0.1241], ["N", 0.6667, 0.6667, 0.1241], ["N", 0.8333, 1.0, 0.1241], ["N", 0.6667, 0.1667, 0.1241], ["N", 0.8333, 0.5, 0.1241], ["N", 0.0, 0.8333, 0.1241], ["N", 1.0, 0.3333, 0.1241], ["Ga", 0.1667, 0.6667, 0.1657], ["Ga", 0.3333, 1.0, 0.1657], ["Ga", 0.1667, 0.1667, 0.1657], ["Ga", 0.3333, 0.5, 0.1657], ["Ga", 0.5, 0.8333, 0.1657], ["Ga", 0.5, 0.3333, 0.1657], ["Ga", 0.6667, 0.6667, 0.1657], ["Ga", 0.8333, 1.0, 0.1657], ["Ga", 0.6667, 0.1667, 0.1657], ["Ga", 0.8333, 0.5, 0.1657], ["Ga", 0.0, 0.8333, 0.1657], ["Ga", 1.0, 0.3333, 0.1657], ["N", 0.0, 0.5, 0.1793], ["N", 0.1667, 0.8333, 0.1793], ["N", 0.0, 0.0, 0.1793], ["N", 0.1667, 0.3333, 0.1793], ["N", 0.3333, 0.6667, 0.1793], ["N", 0.3333, 0.1667, 0.1793], ["N", 0.5, 0.5, 0.1793], ["N", 0.6667, 0.8333, 0.1793], ["N", 0.5, 0.0, 0.1793], ["N", 0.6667, 0.3333, 0.1793], ["N", 0.8333, 0.6667, 0.1793], ["N", 0.8333, 0.1667, 0.1793], ["Ga", 0.0, 0.5, 0.221], ["Ga", 0.1667, 0.8333, 0.221], ["Ga", 0.0, 0.0, 0.221], ["Ga", 0.1667, 0.3333, 0.221], ["Ga", 0.3333, 0.6667, 0.221], ["Ga", 0.3333, 0.1667, 0.221], ["Ga", 0.5, 0.5, 0.221], ["Ga", 0.6667, 0.8333, 0.221], ["Ga", 0.5, 0.0, 0.221], ["Ga", 0.6667, 0.3333, 0.221], ["Ga", 0.8333, 0.6667, 0.221], ["Ga", 0.8333, 0.1667, 0.221], ["N", 0.1667, 0.6667, 0.2346], ["N", 0.3333, 1.0, 0.2346], ["N", 0.1667, 0.1667, 0.2346], ["N", 0.3333, 0.5, 0.2346], ["N", 0.5, 0.8333, 0.2346], ["N", 0.5, 0.3333, 0.2346], ["N", 0.6667, 0.6667, 0.2346], ["N", 0.8333, 1.0, 0.2346], ["N", 0.6667, 0.1667, 0.2346], ["N", 0.8333, 0.5, 0.2346], ["N", 0.0, 0.8333, 0.2346], ["N", 1.0, 0.3333, 0.2346], ["H", 0.3333, 1.0, 0.2563], ["H", 0.1667, 0.1667, 0.2563], ["H", 0.3333, 0.5, 0.2563], ["H", 0.5, 0.8333, 0.2563], ["H", 0.6667, 0.6667, 0.2563], ["H", 0.6667, 0.1667, 0.2563], ["H", 0.8333, 0.5, 0.2563], ["H", 0.0, 0.8333, 0.2563], ["H", 1.0, 0.3333, 0.2563], ["O", 0.3483, 0.184, 0.6364], ["O", 0.6663, 0.8518, 0.635], ["O", 0.1785, 0.0464, 0.8836], ["Nb", 0.6506, 0.8517, 0.7661], ["O", 0.6203, 0.9063, 0.7318], ["Si", 0.2304, 0.9371, 0.8727], ["O", 0.5814, 0.9046, 0.9119], ["O", 0.2659, 0.6823, 0.8565], ["Nb", 0.6625, 0.1508, 0.941], ["O", 0.3015, 0.1884, 0.7365], ["O", 0.9317, 0.7335, 0.9211], ["O", 0.3061, 0.7545, 0.9337], ["Nb", 0.4515, 0.7317, 0.9329], ["O", 0.1894, 0.8309, 0.8981], ["Nb", 0.9298, 0.8387, 0.6711], ["O", 0.2749, 0.4183, 0.8672], ["Nb", 0.5306, 0.2391, 0.8772], ["O", 0.398, 0.2943, 0.8635], ["Si", 0.7351, 0.9822, 0.8985], ["O", 0.9966, 0.7849, 0.7377], ["Si", 0.6623, 0.5481, 0.7062], ["O", 0.0538, 0.9629, 0.7991], ["O", 0.8556, 0.2204, 0.754], ["O", 0.0151, 0.5347, 0.6359], ["O", 0.0287, 0.7275, 0.6791], ["O", 0.1548, 0.285, 0.9578], ["O", 0.8551, 0.7898, 0.8365], ["Nb", 0.1515, 0.765, 0.747], ["O", 0.3453, 0.7161, 0.636], ["O", 0.8485, 0.1678, 0.962], ["O", 0.4166, 0.66, 0.9693], ["O", 0.0526, 0.2245, 0.6857], ["O", 0.9526, 0.9557, 0.6382], ["O", 0.5792, 0.114, 0.7275], ["Si", 0.2512, 0.5754, 0.7136], ["Nb", 0.6931, 0.7876, 0.8425], ["Nb", 0.0918, 0.7097, 0.9311], ["O", 0.1457, 0.8654, 0.8434], ["O", 0.6855, 0.826, 0.9599], ["O", 0.5889, 0.3975, 0.6905], ["Nb", 0.7655, 0.9989, 0.6588], ["O", 0.3222, 0.3115, 0.9135], ["O", 0.8413, 0.1548, 0.6356], ["O", 0.8002, 0.1423, 0.9109], ["O", 0.8667, 0.6719, 0.785], ["O", 0.5372, 0.5699, 0.7182], ["Nb", 0.4826, 0.9305, 0.7091], ["Si", 0.1314, 0.1325, 0.8035], ["O", 0.0853, 0.5552, 0.905], ["Nb", 0.1563, 0.1563, 0.7085], ["O", 0.2795, 0.4732, 0.7344], ["Si", 0.4392, 0.5349, 0.7461], ["O", 0.6245, 0.8056, 0.81], ["O", 0.8462, 0.9458, 0.9145], ["Nb", 0.4664, 0.4865, 0.8882], ["Nb", 0.9671, 0.1308, 0.9377], ["O", 0.3967, 0.0486, 0.8665], ["O", 0.5613, 0.6086, 0.8575], ["Nb", 0.7771, 0.7461, 0.936], ["O", 0.2907, 0.1914, 0.7936], ["O", 0.8427, 0.9352, 0.6874], ["Nb", 0.1745, 0.5281, 0.8745], ["Si", 0.3919, 0.2549, 0.7658], ["O", 0.6913, 0.3011, 0.8554], ["O", 0.7525, 0.7706, 0.7506], ["O", 0.1025, 0.9892, 0.6909], ["Si", 0.1829, 0.3557, 0.6693], ["O", 0.9018, 0.6985, 0.6348], ["O", 0.6914, 0.3005, 0.9621], ["O", 0.6229, 0.9997, 0.6799], ["O", 0.8326, 0.9977, 0.7782], ["O", 0.5899, 0.4164, 0.8968], ["O", 0.4995, 0.4914, 0.6356], ["O", 0.5588, 0.1673, 0.9117], ["O", 0.7318, 0.9487, 0.8652], ["O", 0.7681, 0.6315, 0.9649], ["Nb", 0.0121, 0.7837, 0.8134], ["O", 0.3897, 0.7266, 0.7111], ["O", 0.7567, 0.5493, 0.7335], ["O", 0.4806, 0.6708, 0.7654], ["O", 0.3644, 0.5808, 0.9056], ["O", 0.3473, 0.8922, 0.6792], ["O", 0.9832, 0.002, 0.9602], ["O", 0.201, 0.4995, 0.6833], ["O", 0.3138, 0.1656, 0.9607], ["O", 0.1542, 0.8401, 0.9606], ["O", 0.0195, 0.1159, 0.7365], ["O", 0.0168, 0.5602, 0.9592], ["O", 0.6158, 0.6523, 0.9139], ["O", 0.3008, 0.3151, 0.6819], ["Nb", 0.1893, 0.2141, 0.8744], ["Si", 0.9411, 0.1427, 0.7631], ["O", 0.3188, 0.9062, 0.7366], ["O", 0.4401, 0.4402, 0.9614], ["O", 0.1352, 0.6028, 0.7304], ["O", 0.7943, 0.3221, 0.7987], ["O", 0.0652, 0.2154, 0.7871], ["Si", 0.3145, 0.301, 0.948], ["Nb", 0.6635, 0.1784, 0.7637], ["Nb", 0.4936, 0.3431, 0.6541], ["O", 0.0123, 0.3988, 0.8498], ["O", 0.7626, 0.6745, 0.6848], ["O", 0.4652, 0.9938, 0.6317], ["O", 0.1798, 0.8178, 0.634], ["O", 0.1746, 0.3567, 0.6359], ["O", 0.1197, 0.1602, 0.8375], ["Nb", 0.8598, 0.4025, 0.8328], ["O", 0.9269, 0.5897, 0.8321], ["O", 0.5248, 0.2337, 0.7712], ["O", 0.54, 0.0052, 0.9633], ["O", 0.4497, 0.4212, 0.7656], ["Si", 0.0294, 0.6759, 0.6473], ["Si", 0.8398, 0.6916, 0.7523], ["Si", 0.3445, 0.8549, 0.646], ["O", 0.5992, 0.0135, 0.7802], ["O", 0.1396, 0.7614, 0.7867], ["O", 0.0574, 0.2058, 0.9019], ["O", 0.6393, 0.3408, 0.635]]}, "definitions": "The barrier for holes is the channel's valence edge less the insulator's, and that for electrons is the insulator's conduction edge less the channel's. By our own rule, the glass's valence edge passes over one filled level for every 20 anions, which in oxides usually puts it 0.2 to 0.7 eV under the highest, and with nitrogen can put it further. Its conduction edge passes over up to as many empty levels that are spread over fewer than ten atoms.", "run_times": ["r²SCAN and HSE06 on the channel's crystal (4 atoms): 11 s on 16 vCPUs (Intel Xeon).", "melt, quench and vibrations of the glass with PET-MAD, 6 runs (99 atoms): 994 to 1,351 s each on 4 vCPUs (Intel Xeon).", "r²SCAN relaxation of the glass in the DFT code, 6 runs (99 atoms): 236 to 1,451 s each on 16 vCPUs (AMD EPYC, Intel Xeon).", "levels of the glass in the DFT code, once with HSE06 and twice with dielectric-dependent PBE0, 6 runs (99 atoms): 234 to 504 s each on 16 vCPUs (AMD EPYC, Intel Xeon).", "melt and quench of the insulator on the channel with PET-MAD, 10 runs (286 atoms): 634 to 1,940 s each on 16 vCPUs (AMD EPYC, Intel Xeon).", "r²SCAN relaxation of the stack in the DFT code, 10 runs (376 atoms): 416 to 824 s each on 16 vCPUs (AMD EPYC, Intel Xeon)."]}